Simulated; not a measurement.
{"formula": "Ba3ZnSb2O9", "space_group": "P6_3/mmc", "property": "refractive index and optical absorption", "method": {"name": "r²SCAN by independent particles, moved to HSE06's gap, without excitons, local fields, phonons or spin–orbit coupling", "program": "dft", "known_error": "In our tests on 54 crystals with direct gaps over 1.2 eV, it missed the refractive index measured below the gap by 3% on average, while Abbe numbers were about a quarter too high, and absorption near the edge was often only half the measured."}, "notes": ["If p, d or f levels of Sb form a band edge, spin–orbit coupling mixes them, which can brighten a weak or forbidden transition, though not one that parity forbids, and can shrink the spread between polarisations.", "The remaining notes are on the crystal's structure and ground state.", "The gap in r²SCAN is typically 20 to 30% too narrow, by our tests."], "structure": {"cell": {"a": 5.865, "c": 14.493}, "sites": [["Ba", "2b", 0, 0, 0.25], ["Ba", "4f", "1/3", "2/3", 0.088], ["Zn", "2a", 0, 0, 0], ["Sb", "4f", "1/3", "2/3", 0.6516], ["O", "6h", 0.5185, 0.037, 0.25], ["O", "12k", 0.1693, 0.3386, 0.5841]], "relaxed_in": "r²SCAN", "starting_structure": "a measured one from the Crystallography Open Database"}, "values": {"refractive_index_at_long_wavelengths": 1.94, "electronic_permittivity": 3.76, "refractive_index_at_589_nm": 1.97, "refractive_index_at_589_nm_by_polarisation": {"across c": 1.97, "along c": 1.98}, "birefringence_at_long_wavelengths": 0.009, "birefringence_at_589_nm": 0.01, "abbe_number": 39, "onset_of_direct_absorption_at_1_per_μm_eV": 4.5, "onset_above_band_gap_eV": 0.37, "onset_of_direct_absorption_at_10_per_μm_eV": 5.25, "direct_absorption_at_589_nm_per_μm": 0, "efficiency_of_an_ideal_solar_cell_0.5_μm_thick_by_direct_absorption_percent": 0.0}, "ground_state": {"method": "r²SCAN", "program": "dft", "energy_above_hull_meV_per_atom": 0, "magnetic_order": "none"}, "notes_on_the_results": {"notes": ["Every transition is moved up by 1.05 eV, which makes the least direct gap 4.13 eV, as in HSE06. That is also its band gap.", "The transition across r²SCAN's least direct gap, at Γ, is forbidden or nearly so: its Kane energy 2|p|²/m is under 0.01 eV. The first transition at that point whose mean Kane energy is 1 eV or more lies 0.32 eV higher.", "Direct absorption that is under 1 per μm, but can still matter in a thick piece, begins at the least direct gap of 4.13 eV.", "Some polarisation reaches 1 per μm at 4.47 eV, and at 4.68 eV all of them do, a spread of 0.21 eV. By axis, it is first reached at 4.47 eV across c and 4.68 eV along c.", "Up to 11 eV, the mean ε₂, smoothed, has peaks of 2.1 at 6.5 eV and 5.0 at 9.7 eV.", "The onsets share the error of HSE06's gap. In our tests on crystals other than halides to which it gave 4 to 6 eV, HSE06 missed 14 measured band gaps by 0.4 eV on average, nearly always too narrow, and 28 edges of absorption by as much, either way."]}, "run_times": {"this_property": ["HSE06 single point (30 atoms, 32 k-points): 29 s on 16 vCPUs (AMD EPYC).", "r²SCAN single point with independent-particle optics, 2 runs (30 atoms, 50 k-points): 29 s (1 k-point for the optics, 78 empty bands) and 50 min (122 empty bands) on 4 vCPUs.", "Together these used 3.5 vCPU-hours."]}}